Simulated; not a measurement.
{"formula": "CaAg2NiF6", "space_group": "Pmmn", "property": "magnetic ground state among collinear orders", "method": {"name": "r²SCAN+U (U = 2.4 eV on Ni)", "program": "dft", "known_error": "On oxides and halides with a U in our tests, it told rightly whether a magnet has a net moment or is an antiferromagnet in 158 of 184, missed measured ordered moments by 0.3 μB on average, and gave an order to 10 of 11 that really have none. Its competing phases and elements may have used any of our builds. Put on one zero, their energies agreed within 0.13 meV per atom in nine of ten, but about one magnetic run in fifty ended in another state."}, "notes": ["The moments are spins alone, and a site's is that within a sphere whose radius is about 0.4 of its atom's shortest bond.", "A label such as F3 counts that element's sites, in the structure's order.", "In our tests on five chlorides and bromides, the gap in r²SCAN with a U was up to 1.5 eV too narrow. We have tested no fluoride, whose gap may be several eV too narrow."], "caution": "Some of these results are doubtful; see the notes after them.", "structure": {"origin_choice": 2, "cell": {"a": 5.736, "b": 8.232, "c": 6.171}, "sites": [["Ag", "4e", 0.25, 0.0461, 0.178], ["Ca", "2a", 0.25, 0.25, 0.696], ["Ni", "2b", 0.25, 0.75, 0.7973], ["F", "4e", 0.25, 0.5096, 0.7922], ["F", "4f", 0.0138, 0.25, 0.4121], ["F", "4f", 0.5168, 0.25, 0.9609]], "relaxed_in": "r²SCAN+U (U = 2.4 eV on Ni)", "starting_structure": "a calculated one from the Alexandria database"}, "values": {"magnetic_order": "ferromagnetic", "kind_of_order_is_decided_in_this_method": false, "net_moment_μB_per_formula_unit": 2.0, "magnetisation_T": 0.16, "site_moments_μB": {"Ni": 1.75, "F3": 0.03}, "list_of_orders": [{"order": "spins opposed in half of the Ni–Ni pairs at 5.61 Å, all at 5.74 Å and none at 6.17 Å", "energy_meV_per_magnetic_atom": -0.3}, {"order": "spins opposed in half of the Ni–Ni pairs at 5.61 Å, none at 5.74 Å and all at 6.17 Å", "energy_meV_per_magnetic_atom": -0.2}, {"order": "spins opposed in all of the Ni–Ni pairs at 5.61 Å, none at 5.74 Å and all at 6.17 Å", "energy_meV_per_magnetic_atom": -0.2}, {"order": "spins opposed in none of the Ni–Ni pairs at 5.61 Å, none at 5.74 Å and all at 6.17 Å", "energy_meV_per_magnetic_atom": -0.2}, {"order": "parallel spins", "energy_meV_per_magnetic_atom": 0}]}, "ground_state": {"method": "r²SCAN+U", "program": "dft", "energy_above_hull_meV_per_atom": 95}, "notes_on_the_results": {"notes": ["By their coarse meshes of k-points, the list's energies can be several meV off.", "The lowest orders that were compared lie within 1 meV per magnetic atom of each other, so in this method the crystal would order only below about 10 K, if at all, unless other pairs of spins couple more strongly.", "The magnetic order is undecided, since the lowest states are too close to rank with confidence. One of them has opposed spins and no net moment, and the values are for another.", "No state is clearly lower than this one, of those found from nine collinear starts. The list's distances and energies, per Ni, are from rougher runs with fewer k-points, on the structure relaxed from parallel spins. With the full k-points, and relaxed only where that promised a gain, the best other state lies 0.3 meV per Ni lower. That is so slight that parallel spins are shown by convention. The list leaves out further states, from −0.1 up."]}}